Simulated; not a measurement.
{"formula": "CaFe2(P2O7)2", "space_group": "P-1", "property": "surface energy and band edges", "of": {"face": "(0 0 1)", "termination": "half a plane of CaFe, with O at 0.63 Å beneath it as cut"}, "method": {"name": "r²SCAN+U (U = 2.5 eV on Fe) on a slab, with HSE06 for the band edges that are marked so", "program": "dft", "known_error": "Magnets with a gap are untested, and on ten faces of other crystals ionisation energies were on average 0.8 eV too low in r²SCAN and 0.4 eV off in HSE06, and up to 1.7 and 1.1 too low. No slab in those tests had a U."}, "notes": ["The slab was started in the crystal's magnetic order, and no other was tried at the face.", "The band edges are the crystal's own, and leave out the face's states in the gap.", "The moments are sizes, for each element's outermost atoms, however deep those lie. Each is within a sphere whose radius is about 0.4 of its atom's shortest bond, so a change in that bond at the face changes the value by that alone.", "The cut leaves half of one plane on each side, and a face that ends in a whole plane can have very different values.", "The cut breaks 9.3 Ca–O (2.39 to 2.59 Å) and 9.3 Fe–O (1.94 to 2.10 Å) bonds per nm², for the two new faces together.", "With a U, the d or f electrons at a face may have several states, and no other was sought.", "The slab is bare and stoichiometric. A learned potential (PET-OMat) chose its cut and starting positions, from which r²SCAN+U relaxed it, with its middle held. A reconstruction may have been missed.", "The remaining notes are on the crystal's structure and ground state.", "In our tests on oxides, the gap in r²SCAN with a U missed measured ones by 0.5 eV on average, and was about as often too wide as too narrow.", "r²SCAN+U can choose the wrong magnetic order, or give one to a crystal that really has none."], "caution": "Some of these results are doubtful; see the notes after them.", "values": {"surface_energy_J_per_m2": 0.96, "ionisation_energy_eV": 6.94, "electron_affinity_eV": 4.22, "ionisation_energy_hse06_eV": 7.77, "electron_affinity_hse06_eV": 3.97, "gap_at_face_eV": 1.81, "filled_surface_states_above_valence_top_eV": 0.67, "empty_surface_states_below_conduction_bottom_eV": 0.24, "tensile_surface_stress_averaged_over_directions_N_per_m": 0.5, "outer_atoms_move_out_from_slab_middle_A": {"Ca": -0.29, "Fe": -1.29}, "moment_within_spheres_of_topmost_atoms_μB": {"Fe": 3.82}, "their_moment_within_spheres_in_the_crystal_μB": {"Fe": 4.02}}, "structure": {"cell": {"a": 4.794, "b": 7.06, "c": 7.817, "alpha": 89.41, "beta": 88.05, "gamma": 72.41}, "sites": [["Ca", "1a", 0, 0, 0], ["Fe", "1b", 0, 0, 0.5], ["Fe", "1e", 0.5, 0.5, 0], ["P", "2i", 0.0408, 0.3802, 0.2452], ["P", "2i", 0.3852, 0.2189, 0.7112], ["O", "2i", 0.0912, 0.2039, 0.3612], ["O", "2i", 0.1014, 0.6604, 0.9191], ["O", "2i", 0.1842, 0.0863, 0.7224], ["O", "2i", 0.1885, 0.438, 0.6615], ["O", "2i", 0.3188, 0.4331, 0.2076], ["O", "2i", 0.385, 0.8276, 0.4295], ["O", "2i", 0.5071, 0.2289, 0.8902]], "relaxed_in": "r²SCAN+U (U = 2.5 eV on Fe)", "starting_structure": "a guess, made by putting other elements into another crystal's structure, and relaxing or resizing it with learned potentials", "slab": {"atoms": 126, "thickness_A": 23.4, "surface_cell": {"a": 7.24, "b": 9.66, "gamma": 112.6}}}, "ground_state": {"method": "r²SCAN+U", "program": "dft", "energy_above_hull_meV_per_atom": 0, "magnetic_order": "ferrimagnetic"}, "notes_on_the_results": {"notes": ["Relaxing moves O atoms by up to 2.0 Å, so the values are of a face that has rearranged, and may no longer end as it was cut.", "The remaining notes are on the crystal's structure and ground state.", "Its opposed Fe moments are equal, as in an antiferromagnet, and it counts as ferrimagnetic only because no symmetry relates their sites."]}, "run_times": {"this_property": ["The learned potential PET-OMat, first guess at the structure, which DFT may not use (21 atoms): 10 s on 4 vCPUs (AMD EPYC).", "The learned potential PET-OMat, screening and relaxations of candidate slabs, 4 runs (at most 96 atoms): from 3.2 min (1 face) to 16 min (14 faces) on 16 vCPUs (AMD EPYC), summing to 29 min.", "r²SCAN+U relaxation in a fixed cell, 7 runs (spin-polarised, cell with vacuum): from 1.7 min (63 atoms, 8 k-points, 9 steps) to 3.6 min (84 atoms, 6 k-points, 14 steps) on 16 vCPUs (AMD EPYC), summing to 18 min.", "r²SCAN+U single point, 19 runs (spin-polarised): from 9 s (21 atoms, 54 k-points) to 16 min (84 atoms, 72 k-points, cell with vacuum) on 16 vCPUs (AMD EPYC), summing to 36 min.", "r²SCAN+U single point with band energies, 4 runs (spin-polarised): from 7 s (21 atoms, 30 k-points, bands at 1 k-point) to 4.2 min (126 atoms, 6 k-points, bands at 17 k-points, cell with vacuum) on 16 vCPUs (AMD EPYC), summing to 11 min.", "HSE06 single point with band energies (21 atoms, 30 k-points, bands at 5 k-points, spin-polarised): 43 s on 16 vCPUs (AMD EPYC).", "HSE06 single point, 3 runs (spin-polarised, cell with vacuum): from 2.2 min (84 atoms, 2 k-points) to 3.9 min (84 atoms, 4 k-points) on 16 vCPUs (AMD EPYC), summing to 9.8 min.", "Together these used 28 vCPU-hours.", "These runs were for 5 cuts of its faces together."]}}